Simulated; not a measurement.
{"formula": "Na4Ce3NdS8", "space_group": "R-3m", "property": "relaxed structure and formation energy", "method": {"name": "r²SCAN", "program": "our DFT code", "known_error": "On compounds of trivalent lanthanides with 4f in the core in our tests, it missed measured volumes by 1.5% and five formation enthalpies by 0.1 eV per atom on average. Its competing phases and elements may have used any of our builds. Put on one zero, their energies agreed within 0.13 meV per atom in nine of ten, but about one magnetic run in fifty ended in another state."}, "notes": ["A learned potential took the relaxation's first steps, and DFT finished it. No distortion of lower symmetry was looked for, except any that an order of spins or orbitals brings, so the crystal may be unstable against one.", "The hull is built from a list of measured and predicted phases of these elements, in the same method. Most of those were relaxed by a learned potential and then loosely by DFT, which in a few left the potential's cell as it was.", "A label such as Na1 counts that element's sites, in the structure's order.", "The formation energy is relative to bcc Na, fcc Ce, double hcp Nd and orthorhombic S₈.", "Our list of phases has no other structure of this formula, so none was compared.", "Nd is calculated as trivalent, with its 4f electrons held in the core, so their moment and levels are left out. Its PAW file is pslibrary's, regenerated with an added f projector that was set by agreement with VASP.", "Holding 4f in the core leaves false steps in formation energy from one lanthanide to the next. The energy above the hull mostly cancels these steps. r²SCAN leaves the 4f electron of trivalent Ce at the Fermi level, which can make an insulator a metal. A partly filled 4f shell has several states in r²SCAN, and a calculation can end in one that is up to 0.1 eV per atom above the lowest. A frozen 4f shell overstates the lanthanides' contraction. In our r²SCAN tests against measured cells, insulators' volumes were typically 2% too large with Pr or Nd and 1 to 2% too small with Dy to Tm, against 0.5% too large with Y, La or Lu.", "r²SCAN can choose the wrong magnetic order, or give one to a crystal that really has none.", "The moment on Ce is the spin alone, without the orbital moment, which opposes the spin and is usually larger."], "caution": "Some of these results are doubtful; see the notes after them.", "values": {"formation_energy_eV_per_atom": -2.091, "energy_above_hull_meV_per_atom": 0, "band_gap_eV": 0.81, "density_g_per_cm3": 3.82, "volume_Å3_per_atom": 24.79, "magnetic_order_without_the_4f_moments_of_Nd": "ferrimagnetic", "kind_of_order_is_decided_in_this_method": false, "net_moment_without_the_4f_moments_of_Nd_μB_per_formula_unit": 1.0, "dimensions_of_bonding": 3, "is_polar": false, "nearest_neighbours_Å": {"Nd–S": 2.85, "Ce–S": 2.86, "Na–S": 2.97}, "neighbours": {"Na1": "6 S at 2.98 Å [NaS₆ octahedron]", "Na2": "6 S at 2.97 Å [NaS₆ octahedron]", "Ce": "6 S at 2.86 Å [CeS₆ octahedron, angles 87 to 93°]", "Nd": "6 S at 2.85 Å [NdS₆ octahedron, angles 87 to 93°]", "S1": "3 Ce at 2.86 Å and 3 Na at 2.97 Å", "S2": "1 Nd at 2.85 Å, 2 Ce at 2.86 Å and 3 Na (2 at 2.97 and 1 at 2.98 Å)"}, "lowest_mixture_of_other_formulas": [{"formula": "NaCeS2", "space_group": "R-3m", "share_of_atoms": 0.75, "formation_energy_eV_per_atom": -2.094, "structure_is_from": "the Materials Project"}, {"formula": "NaNdS2", "space_group": "R-3m", "share_of_atoms": 0.25, "formation_energy_eV_per_atom": -2.081, "structure_is_from": "the Materials Project"}], "energy_above_that_mixture_meV_per_atom": 0}, "structure": {"cell": {"a": 8.316, "c": 19.871}, "sites": [["Na", "3a", 0, 0, 0], ["Na", "9e", 0.5, 0, 0], ["Ce", "9d", 0.5, 0, 0.5], ["Nd", "3b", 0, 0, 0.5], ["S", "6c", 0, 0, 0.245], ["S", "18h", 0.1673, 0.8327, 0.0883]], "relaxed_in": "r²SCAN", "before_relaxation": {"source": "a calculated one from the Alexandria database", "space_group": "R-3m", "cell": {"a": 8.275, "c": 19.996}, "sites": [["Na", "3a", 0, 0, 0], ["Na", "9e", 0.5, 0, 0], ["Ce", "9d", 0.5, 0, 0.5], ["Nd", "3b", 0, 0, 0.5], ["S", "6c", 0, 0, 0.2441], ["S", "18h", 0.1662, 0.8338, 0.089]]}}, "notes_on_the_results": {"notes": ["Through its 6 S, Na1 shares edges with 6 Na and 6 Ce, and corners with 6 Nd. Through its 6 S, Na2 shares edges with 6 Na, 4 Ce and 2 Nd, and corners with 6 Ce. Through its 6 S, Ce shares edges with 6 Na, 4 Ce and 2 Nd, and corners with 6 Na. Through its 6 S, Nd shares edges with 6 Na and 6 Ce, and corners with 6 Na.", "The magnetic order is undecided, since the lowest states are too close to rank with confidence.", "Whether the band gap is direct is left open, since the calculated cell is nearly 4 copies of a smaller one, whose bands it folds together.", "Beside the open 4f shell of trivalent Ce, the gap in r²SCAN usually opens at the 4f levels, and one of this size was typically a third of HSE06's in our tests."]}, "run_times": {"relaxation_and_ground_state": ["The learned potential PET-OMat, first guess at the structure, which DFT may not use (16 atoms): 8 s on 4 vCPUs (AMD EPYC).", "Our DFT code, r²SCAN single point, 5 runs (16 atoms): from 12 s (3×3×3 k-mesh, light settings) to 44 s (4×4×4 k-mesh, spin-polarised, light settings) on 4 vCPUs (Intel Xeon), summing to 2.6 min.", "Our DFT code, r²SCAN single point, 6 runs (spin-polarised): from 9 s (32 atoms, 25 k-points, light settings) to 58 s (32 atoms, 32 k-points, light settings) on 16 vCPUs, summing to 2.4 min.", "Our DFT code, r²SCAN relaxation (16 atoms, 4×4×4 k-mesh, spin-polarised, 5 steps): 20 s on 16 vCPUs (Intel Xeon).", "Our DFT code, r²SCAN single point (16 atoms, 3×3×3 k-mesh, spin-polarised, light settings): 91 s on 4 vCPUs (Intel Xeon).", "Our DFT code, r²SCAN single point, 2 runs (spin-polarised): 38 s (32 atoms, 25 k-points, light settings) and 1.9 min (16 atoms, 98 k-points) on 16 vCPUs (Intel Xeon).", "Our DFT code, r²SCAN single point with band energies, 2 runs (16 atoms, 98 k-points, spin-polarised): 95 s (bands at 21 k-points) and 2.6 min (bands at 134 k-points) on 16 vCPUs (Intel Xeon).", "Together these used 2.8 vCPU-hours."]}}